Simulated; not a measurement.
{"formula": "C14H10CdN12S2", "space_group": "P2_1/c", "property": "effective masses", "method": {"name": "r²SCAN+rVV10 without spin–orbit coupling or phonons, as the bare bands' conductivity masses, averaged over each edge's carriers at 300 K", "program": "The DFT code and BoltzTraP2 26.3.1"}, "notes": ["The layers lie in the bc plane.", "A carrier's mass is the harmonic mean over directions.", "The distance to the next band is the least at one k-point, among the states within 0.1 eV of the edge.", "A density-of-states mass gives the effective density of states at 300 K, and can lie under the conductivity mass where a band isn't parabolic.", "Spin–orbit coupling splits a degenerate valence top, and can make the holes' density-of-states mass lighter.", "Values are capped at 50 mₑ. A heavier mass is only rough, and the interpolation's noise can make it far too light.", "Coordinates of k are in the reciprocal axes of the conventional cell.", "The remaining notes are on the crystal's structure and ground state.", "The gap in r²SCAN+rVV10 is typically 20 to 30% too narrow, by our tests."], "caution": "Some of these results are doubtful; see the notes after them.", "values": {"electron_mass_mₑ": 15, "electron_masses_by_direction_mₑ": {"along b": 6.9, "at 2° from c": 23, "at 2° from the normal to the bc plane": "over 50"}, "electron_mass_within_layers_mₑ": 11, "electron_density_of_states_mass_mₑ": 12, "effective_density_of_conduction_states_at_300_K_per_cm3": 1e+21, "conduction_bottom_at": "zone-boundary point k = (0.5, 0, 0)", "distance_to_the_next_conduction_band_eV": 0.0, "hole_mass_mₑ": 4.2, "hole_masses_by_direction_mₑ": {"along c": 2.1, "along b": 4.2, "normal to the bc plane": "over 50"}, "hole_mass_within_layers_mₑ": 2.8, "hole_density_of_states_mass_mₑ": 7.6, "effective_density_of_valence_states_at_300_K_per_cm3": 5.3e+20, "valence_top_at": "zone-boundary point k = (0, 0.5, 0)", "distance_to_the_next_valence_band_eV": 0.0}, "structure": {"cell": {"a": 12.452, "b": 10.724, "c": 6.929, "beta": 106.54}, "sites": [["Cd", "2a", 0, 0, 0], ["C", "4e", 0.0917, 0.2239, 0.3755], ["C", "4e", 0.1559, 0.7392, 0.0204], ["C", "4e", 0.2652, 0.7018, 0.0614], ["C", "4e", 0.3414, 0.1381, 0.8001], ["C", "4e", 0.3913, 0.2522, 0.8665], ["C", "4e", 0.4406, 0.6733, 0.6314], ["C", "4e", 0.49, 0.561, 0.7117], ["N", "4e", 0.0764, 0.1681, 0.8776], ["N", "4e", 0.1542, 0.6339, 0.5218], ["N", "4e", 0.2555, 0.5898, 0.5621], ["N", "4e", 0.3236, 0.6895, 0.5865], ["N", "4e", 0.401, 0.0438, 0.7571], ["N", "4e", 0.5016, 0.2304, 0.4035], ["H", "4e", 0.0805, 0.6844, 0.9915], ["H", "4e", 0.2529, 0.1227, 0.7791], ["H", "4e", 0.3065, 0.6121, 0.0837], ["H", "4e", 0.3415, 0.1693, 0.3903], ["H", "4e", 0.4414, 0.0135, 0.2506], ["S", "4e", 0.1147, 0.0741, 0.3775]], "relaxed_in": "r²SCAN+rVV10", "starting_structure": "a measured one from the Crystallography Open Database"}, "ground_state": {"method": "r²SCAN+rVV10", "program": "dft", "energy_above_hull_meV_per_atom": 304, "magnetic_order": "none"}, "notes_on_the_results": {"notes": ["Electrons, whose edge lies at the zone-boundary point k = (0.5, 0, 0): 6.89 mₑ along b, 23.1 at 2° from c and 110 at 2° from the normal to the bc plane, with a harmonic mean of 15.2. Within the layers the mass runs from 6.89 mₑ along b to 23.1 along c, with a harmonic mean of 10.6. Their density-of-states mass, with all bands and valleys, is 11.7 mₑ. At the edge's own wavevector, the next band lies 0.12 eV higher. Among the states within 0.1 eV of the edge, that vertical distance falls to zero.", "Holes, whose edge lies at the zone-boundary point k = (0, 0.5, 0): 2.07 mₑ along c, 4.21 along b and 460 normal to the bc plane, with a harmonic mean of 4.15. Within the layers the mass runs from 2.07 mₑ along c to 4.21 along b, with a harmonic mean of 2.78. Their density-of-states mass, with all bands and valleys, is 7.63 mₑ. Two bands meet at the edge, to within 5 meV.", "The remaining notes are on the crystal's structure and ground state.", "Its volume ends 6% smaller than in the measured structure from which it began. The calculation leaves out thermal and zero-point expansion."], "on_the_method": {"known_error": "We have no test on bands as narrow as its electrons' and holes', whose masses depend strongly on the functional, and whose real carriers often hop as small polarons."}}, "run_times": {"this_property": ["r²SCAN+rVV10 single point with band energies, 6 runs (78 atoms, 16 k-points): from 12 s (bands at 2 k-points) to 75 s (bands at 320 k-points) on 16 vCPUs (AMD EPYC), summing to 5.1 min.", "BoltzTraP2, band interpolation and Boltzmann transport (78 atoms, 10 bands, 409 irreducible k-points): 4 s on 4 vCPUs (Intel Xeon).", "Together these used 82 vCPU-minutes."]}}